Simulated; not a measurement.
{"formula": "InN", "space_group": "P6_3mc", "property": "a dopant's or impurity's charge states, levels and formation energy", "of": {"defect": "Sb on In's site"}, "series": ["Guests on In's site in InN (P6_3mc)", "Sb on In's site in different crystals"], "results": {"r²SCAN": {"method": {"name": "r²SCAN supercell at one k-point, searched from several starting structures in PBEsol, corrected for its size, and set against HSE06's band edges, with the energies of the states that are stable or nearly so from a larger supercell of 140 atoms at four k-points", "program": "VASP 6.6.1 for the supercells and the alignment of the band edges, and our DFT code for the host's permittivities, gap in HSE06 and competing phases, with our own scripts for the search, the relaxations and the size correction", "known_error": "As it's run here, against 16 measured levels of s and p elements on a site (12 in Si or Ge), this method was 0.09 eV off on average, or 7% of the gap (34% at worst), where guessing mid-gap is 31% off. That passed our mark. It gave no value for 2 more. For impurities of all sorts it missed our pass mark in Ge, since it lacked over a fifth of the levels and it often mistook the change from one guest to another: 29 levels were 24% of the gap off on average, and mostly too high. The tests of the method as it's run here weren't blind: the calculation, and our rules for which values count, were refined after results on those cases had been seen, though nothing was fitted to them. Formation energies were checked only for 8 interstitial 3d metals in Si, and were 0.43 eV (16%) from measured ones on average, and mostly too low.", "formation_energies": "They are VASP's, all shifted by under 0.01 eV, which is our DFT code's difference from it on single points at a charge of +2, each with its own elements. That is because VASP's PAW files here are lighter."}, "values": {"host_band_gap_in_HSE06_eV": 0.68, "stable_charges": [2, 1, 0], "further_charges_may_be_stable": true, "transition_levels": [{"charges": "+2/+1", "rests_on": "a hydrogen-like model with r²SCAN's band mass", "above_valence_band_eV": 0.66, "below_conduction_band_eV": 0.02, "kind": "shallow donor"}, {"charges": "+1/0", "rests_on": "a hydrogen-like model with r²SCAN's band mass", "above_valence_band_eV": 0.67, "below_conduction_band_eV": 0.01, "kind": "shallow donor"}], "formation_energy_with_fermi_level_at_valence_band_top_eV": {"+2": -1.12, "+1": -0.47, "0": 0.21}, "formation_energy_with_fermi_level_in_mid_gap_eV": -0.44, "growth_for_these_energies": {"chemical_potentials_from_elements_at_0_K_eV": {"Sb": -0.5, "In": 0.0}, "in_equilibrium_with": ["elemental In", "solid InSb from the Materials Project"]}}, "bader_charges": {"method": "Bader's partition of r²SCAN's density in our DFT code, on VASP's structures and spins, in units of e. They are usually much smaller than formal charges.", "by_the_cell's_charge": {"+2": {"guest": 2.3, "atom_that_it_replaces": 1.55, "nearest_neighbours": [{"element": "N", "count": 4, "mean_charge": -1.53, "in_the_perfect_crystal": -1.55}]}}}, "second_code": {"method": "Our DFT code repeated the stable states in r²SCAN as single points on VASP's structures and spins, with its own PAW files and its own energies of the elements. It then searched each for a lower electronic state, with the spin free and the atoms held. The structures, the band edges, any change in a larger supercell and any hydrogen-like estimate are taken from the first calculation, so those aren't checked.", "formation_energy_from_the_elements_in_mid_gap": {"VASP_eV": -0.94, "dft_eV": -0.94, "difference_as_percent": 0.0}, "search_by_charge": {"+2": "It found no state more than 0.05 eV lower."}}}, "HSE06": {"method": {"name": "HSE06 supercell at one k-point, with the atoms relaxed from where r²SCAN left them after a search in PBEsol, and corrected for its size, with r²SCAN's changes of energy in a larger supercell of 140 atoms at four k-points", "program": "Our DFT code, after the semilocal runs in VASP 6.6.1, with our own scripts for the search, the relaxations and the size correction", "known_error": "As it's run here, against 18 measured levels of s and p elements on a site (13 in Si or Ge), this method was 0.08 eV off on average, or 9% of the gap (36% at worst), and mostly too high, where guessing mid-gap is 32% off. That passed our mark. For impurities of all sorts it missed our pass mark in Ge, since it lacked over a fifth of the levels and it often mistook the change from one guest to another: 30 levels were 24% of the gap off on average, and mostly too high. The tests of the method as it's run here weren't blind: the calculation, and our rules for which values count, were refined after results on those cases had been seen, though nothing was fitted to them."}, "values": {"host_band_gap_eV": 0.68, "stable_charges": [2, 1, 0], "further_charges_may_be_stable": true, "transition_levels": [{"charges": "+2/+1", "rests_on": "a hydrogen-like model with r²SCAN's band mass", "above_valence_band_eV": 0.66, "below_conduction_band_eV": 0.02, "kind": "shallow donor"}, {"charges": "+1/0", "rests_on": "a hydrogen-like model with r²SCAN's band mass", "above_valence_band_eV": 0.68, "below_conduction_band_eV": 0.0, "kind": "shallow donor"}]}}, "DD-RSH-CAM": {"method": {"name": "DD-RSH-CAM supercell at one k-point, with the atoms relaxed from where r²SCAN left them after a search in PBEsol, and corrected for its size, with r²SCAN's changes of energy in a larger supercell of 140 atoms at four k-points", "program": "Our DFT code, after the semilocal runs in VASP 6.6.1, with our own scripts for the search, the relaxations and the size correction", "known_error": "As it's run here, against 16 measured levels of s and p elements on a site (13 in Si or Ge), this method was 0.10 eV off on average, or 10% of the gap (42% at worst), and mostly too high, where guessing mid-gap is 31% off. That passed our mark. It gave no value for 2 more. For impurities of all sorts it missed our pass mark in Ge, since it lacked over a fifth of the levels and it often mistook the change from one guest to another: 30 levels were 23% of the gap off on average, and mostly too high. The tests of the method as it's run here weren't blind: the calculation, and our rules for which values count, were refined after results on those cases had been seen, though nothing was fitted to them."}, "values": {"host_band_gap_eV": 0.68, "stable_charges": [2, 1, 0], "further_charges_may_be_stable": true, "transition_levels": [{"charges": "+2/+1", "rests_on": "a hydrogen-like model with r²SCAN's band mass", "above_valence_band_eV": 0.66, "below_conduction_band_eV": 0.02, "kind": "shallow donor"}, {"charges": "+1/0", "rests_on": "a hydrogen-like model with r²SCAN's band mass", "above_valence_band_eV": 0.68, "below_conduction_band_eV": 0.0, "kind": "shallow donor"}]}}}, "agreement": "The functionals r²SCAN, HSE06 and DD-RSH-CAM agree that this defect can turn positive (a donor level), and that it is stable at a charge of +2, +1 and 0. A level counts here however deep it is, and needn't dope the crystal. Further charges may be stable in each. Of the levels that can be compared, (+1/0) differs most: r²SCAN, HSE06 and DD-RSH-CAM make it shallow by the same hydrogen-like model, and differ by 1% of the gap. These results aren't independent: the hybrids start from r²SCAN's structures and spins, or from each other's, and try no other charge, and r²SCAN takes HSE06's band edges.", "formation_energy_from_the_elements_in_mid_gap": {"about": "The guest comes from its element at 0 K, and any atom that it replaces returns to its own, so no compound limits their chemical potentials. The Fermi level is in the middle of HSE06's gap, and each method has its own lowest charge there. The elements have r²SCAN's structures and magnetic orders in each method, but for weak moments and moves worth under 0.05 eV, and any change that r²SCAN found in a larger supercell is added in each. Unless it's noted otherwise, the r²SCAN and rev-vdW-DF2 values are VASP's, shifted by our DFT code's difference from it on single points in r²SCAN. The HSE06 value comes from the same code and supercells as its levels, with no dispersion forces. The rev-vdW-DF2 value comes from single points in VASP on r²SCAN's structures and spins, at each charge within 0.5 eV of the lowest in r²SCAN. HSE06's and rev-vdW-DF2's formation energies haven't been checked against measurements.", "r²SCAN": {"program": "VASP, shifted towards our DFT code", "charge": 2, "energy_eV": -0.94}, "HSE06": {"program": "our DFT code", "charge": 2, "energy_eV": -1.02, "by_charge_with_fermi_level_at_valence_band_top_eV": {"+2": -1.7}}, "rev-vdW-DF2": {"program": "VASP, shifted towards our DFT code", "charge": 2, "energy_eV": -0.94}, "agreement": {"on_the_sign": "they agree", "spread_eV": 0.08, "spread_as_percent_of_the_mean_size": 8}}, "explaining_quantities": {"about": "These are for the first supercell, and the charges that came out stable, except those whose energy is only an estimate. Each functional relaxes from the last one's structure, and stops once it's predicted to gain under 8 meV more (16 in r²SCAN, after its first step), so distances may be a few hundredths of an Å off its own minimum, or still the last one's. One k-point can split bonds that should be equal, by as much as 6% for a soft centre in a narrow gap, and so a splitting of that size doesn't show a real distortion. A guest's move off its site may be false too. Orbitals are Kohn–Sham ones at the supercell's one k-point, which misses the band edges, and count from that functional's own valence-band top with no correction for the cell's charge, so they aren't transition levels. The nearest atoms needn't all be bonded.", "host_band_edges_on_r²SCAN's_structure_with_the_mean_potentials_aligned": {"r²SCAN": {"valence_band_top_eV": 0.0, "conduction_band_bottom_eV": 0.08}, "HSE06": {"valence_band_top_eV": -0.49, "conduction_band_bottom_eV": 0.19}}, "host_static_permittivity_in_HSE06_principal_values": [12.0, 12.0, 13.5], "r²SCAN": {"moments_and_shares": "within VASP's atomic spheres", "nearest_atoms_of_the_replaced_atom_Å": {"N": [2.16, 2.16, 2.16, 2.17]}, "by_charge": {"+2": {"nearest_atoms_Å": {"N": [2.03, 2.03, 2.03, 2.03]}, "guest_off_its_site_Å": 0.01, "largest_move_of_a_host_atom_Å": 0.14, "the_cell's_moment_μB": 0, "highest_filled_orbital": {"eV": -0.2, "percent_on_the_guest": 0}, "lowest_empty_orbital": {"eV": 1.17, "percent_on_the_guest": 2}}}}, "HSE06": {"moments_and_shares": "Hirshfeld's and Voronoi's, in our DFT code", "nearest_atoms_of_the_replaced_atom_Å": {"N": [2.16, 2.16, 2.16, 2.17]}, "by_charge": {"+2": {"nearest_atoms_Å": {"N": [2.02, 2.02, 2.02, 2.02]}, "guest_off_its_site_Å": 0.01, "largest_move_of_a_host_atom_Å": 0.15, "the_cell's_moment_μB": 0, "highest_filled_orbital": {"eV": -0.25, "percent_on_the_guest": 0}, "lowest_empty_orbital": {"eV": 1.79, "percent_on_the_guest": 2}}}}, "DD-RSH-CAM": {"moments_and_shares": "Hirshfeld's and Voronoi's, in our DFT code", "nearest_atoms_of_the_replaced_atom_Å": {"N": [2.16, 2.16, 2.16, 2.17]}, "by_charge": {"+2": {"nearest_atoms_Å": {"N": [2.02, 2.02, 2.02, 2.02]}, "guest_off_its_site_Å": 0.01, "largest_move_of_a_host_atom_Å": 0.16, "the_cell's_moment_μB": 0, "highest_filled_orbital": {"eV": -0.27, "percent_on_the_guest": 0}, "lowest_empty_orbital": {"eV": 1.97, "percent_on_the_guest": 2}}}}}, "structure": {"host": {"relaxed_in": "r²SCAN", "relaxed_by": "our DFT code", "cell": {"a": 3.547, "c": 5.722}, "sites": [["In", "2b", "1/3", "2/3", 0], ["N", "2b", "1/3", "2/3", 0.3794]], "starting_structure": "a measured one from the Crystallography Open Database"}, "defect_in_r²SCAN": {"supercell_vectors_Å": [[10.642, 0.0, 0.0], [5.321, 9.217, 0.0], [0.0, 0.0, 11.444]], "the_16_nearest_atoms_from_the_guest_by_charge_Å": {"+2": [["N", -1.66, -0.96, -0.66], ["N", 0.0, 1.92, -0.66], ["N", 0.0, 0.0, 2.03], ["N", 1.66, -0.96, -0.66], ["In", -0.01, 2.08, 2.86], ["In", 1.8, -1.05, 2.86], ["In", -1.81, -1.05, 2.86], ["In", 0.0, 2.03, -2.91], ["In", 1.77, -1.03, -2.91], ["N", 0.0, -0.01, -3.56], ["In", -1.77, -1.03, -2.91], ["In", -3.57, 0.03, 0.01], ["In", -1.76, -3.11, 0.0], ["In", -1.81, 3.08, 0.01], ["In", 1.82, 3.08, 0.01], ["In", 3.58, 0.03, 0.01]]}}}, "notes": {"on all the methods": ["Charges from +2 to 0 were calculated, in a supercell of 72 atoms whose images lie 10.6 Å apart. There, at one mean-value k-point, away from Γ, VASP relaxed 14 defect structures with PBEsol, and then, with r²SCAN, the best at each charge that the defect held. A relaxation stops, often at its first step in the second functional, once it is predicted to gain under 4 meV more in the first or 8 meV in the second (16 after its first step), and that gain is counted. One that runs out of steps may have up to 50 meV left. The size correction (after Kumagai and Oba) uses a static permittivity of 12.0 to 13.5 by axis, from our DFT code's perturbation theory with HSE06. That permittivity may not be converged. Of the structures in PBEsol, 4 began from random distortions, at a charge of +2. Where PBEsol left other forms near the best there, the lowest few were relaxed in r²SCAN too. That stage found no clearly lower state that is counted.", "No run was made at a negative charge, since the search stops where PBEsol shows no level of the defect's own for more electrons, so such a state isn't ruled out.", "With so narrow a gap in r²SCAN the bands are far from parabolic, so the band mass is rough, and so is a shallow level's depth.", "Only the nearest neighbours are listed, so longer bonds may be left out.", "Every value leaves out spin–orbit coupling.", "The host was relaxed with its symmetry kept. On a coarser k-mesh that both codes took, VASP's gap with the supercell's PAW files differs from our DFT code's in HSE06 by −0.010 eV (−1.4%), and in DD-RSH-CAM by +0.002 eV (+0.3%).", "DD-RSH-CAM's share of exact exchange comes from the electronic permittivity in HSE06, since r²SCAN nearly closes the gap, and wasn't made self-consistent. Fitted to the screening in the random-phase approximation on r²SCAN's bands, its inverse range is 1.35 Å⁻¹.", "The search can still miss a lower structure. In 91 settled defects of a random sample, twelve further random starting structures at each charge that they held lowered the least energy at some Fermi level by over 0.1 eV in 11, in r²SCAN's first supercell. The median of those falls was 0.4 eV (17% of the gap), and the largest 1.9 eV. Counting unstable charges too, 27 of 424 states fell by over 0.1 eV. This record's values include no such further random structures.", "To scale any error here, 0.1 eV is 15% of this crystal's gap in HSE06. The tests and other runs of ours that the methods' notes cite mostly used earlier builds of the programs."], "on r²SCAN": ["Aligned by the mean electrostatic potential, HSE06's valence-band top lies 0.49 eV below r²SCAN's, and its conduction-band bottom 0.11 eV above r²SCAN's, whose gap is 0.08 eV with the supercell's settings. Unless it is said below, a deep level stays put while those edges move, so its depth changes by that edge's shift.", "With r²SCAN, VASP also relaxed the states that are stable or nearly so in a larger supercell, of 140 atoms whose images lie 13.6 Å apart, and corrected them likewise. That changed their energies by −0.09 eV at +2. In that cell they and the perfect crystal were last relaxed with four k-points in place of one, which by itself changed their energies by up to 0.01 eV. The results include those changes, while the structures are the first cell's. Any other charge takes the change of the nearest one that was repeated. Counting from the valence-band top, the first cell alone gave (+2/+1) shallow, about 0.021 eV from the conduction-band bottom by a hydrogen-like model; (+1/0) shallow, under 0.01 eV from the conduction-band bottom by a hydrogen-like model.", "The level (+2/+1) is shallow: no deeper state of its electron was found by a search that began in PBEsol, and a hydrogen-like model with a calculated band mass of 0.062 free-electron masses binds it by roughly 0.021 eV. The level (+1/0) is shallow: no deeper state of its electron was found by a search that began in PBEsol, and a hydrogen-like model with a calculated band mass of 0.062 free-electron masses binds it by under 0.01 eV.", "At a charge of +2, it has 4 N at 2.03 Å, where In had 4 N at 2.16 Å.", "By these energies the crystal can't form from N₂ at 1000 K and 1 bar (−1.03 eV for N), so the growth that needs the least of that gas is taken, whether or not it is the best.", "With the Fermi level less than 0.56 eV above the valence-band top its energy is below zero, so it would form until it had pushed the Fermi level back.", "The chemical potentials rest on energies at 0 K in r²SCAN, by our DFT code, of the elements, the host and any competing phases, each relaxed within its symmetry and searched for lower magnetic states in small cells. Those phases were picked from lists of known and predicted crystals by earlier calculations and learned potentials' estimates, so one may have been missed. Unmeasured cells that seem to be only the host with a little of the guest weren't counted."], "on HSE06": ["Our DFT code then relaxed the perfect cell and two of the defect's structures in HSE06, on the same lattice. The perfect cell's atoms hardly moved. The valence-band top and the gap of 0.68 eV are HSE06's by our DFT code for the crystal's own cell, whose atoms were relaxed likewise, but on a k-mesh and with its symmetry kept. That hardly changed the gap.", "At each structure's end our DFT code searched for a lower electronic state, with the net spin free. The atoms were held in that search, so it can miss a state that is lower only once they have moved. For the states that count it found none more than 0.03 eV lower.", "With r²SCAN, VASP also relaxed the states that are stable or nearly so in a larger supercell, of 140 atoms whose images lie 13.6 Å apart, and corrected them likewise. That changed their energies by −0.09 eV at +2. In that cell they and the perfect crystal were last relaxed with four k-points in place of one, which by itself changed their energies by up to 0.01 eV. HSE06 wasn't run in that cell, and its energies at those charges are given the same changes. Any other charge takes the change of the nearest one that was repeated.", "As the Fermi level rises through the gap, the defect's charge goes from +2 to +1, then 0. (+2/+1) is shallow: no deeper state of its electron was found, and a hydrogen-like model with a calculated band mass of 0.062 free-electron masses binds it by roughly 0.021 eV. (+1/0) is shallow: no deeper state of its electron was found, and a hydrogen-like model with a calculated band mass of 0.062 free-electron masses binds it by under 0.01 eV. No negative state was found to be stable in the gap.", "Counting from the valence-band top, the study from r²SCAN's energies, in the same gap, has (+2/+1) shallow, about 0.021 eV from the conduction-band bottom by a hydrogen-like model; (+1/0) shallow, under 0.01 eV from the conduction-band bottom by a hydrogen-like model.", "At a charge of +2, it has 4 N at 2.02 Å, where In had 4 N at 2.16 Å.", "In HSE06 some of the charge is in a band at a charge of +1, so that state is left out.", "The defect's own relaxation in HSE06 gained 0.01 eV at +2.", "These further numbers aren't settled. A state at a charge of +1 isn't counted, since some of the charge is in a band. If it is counted, then by HSE06's own states, at +2 and +1, (+2/+1) lies 0.68 eV inside the conduction band. The energy of so spread an electron depends on the cell. At its one k-point, the perfect crystal's lowest empty level lies 1.30 eV above the conduction-band bottom, and the electron gains up to 0.12 eV by exchange with itself.", "A shallow level's depth isn't the hybrid's own, since the model takes the mass and permittivity that the study in r²SCAN used."], "on DD-RSH-CAM": ["Our DFT code then relaxed the perfect cell and two of the defect's structures in DD-RSH-CAM, on the same lattice. The perfect cell's atoms hardly moved. The valence-band top and the gap of 0.68 eV are DD-RSH-CAM's by our DFT code for the crystal's own cell, whose atoms were relaxed likewise, but on a k-mesh and with its symmetry kept. That hardly changed the gap. DD-RSH-CAM's share of exact exchange falls from 100% at short range to 14% at long range, which is the inverse of the crystal's electronic permittivity, and is half way between at 0.4 Å.", "At each structure's end our DFT code searched for a lower electronic state, with the net spin free. The atoms were held in that search, so it can miss a state that is lower only once they have moved. For the states that count it found none more than 0.03 eV lower.", "With r²SCAN, VASP also relaxed the states that are stable or nearly so in a larger supercell, of 140 atoms whose images lie 13.6 Å apart, and corrected them likewise. That changed their energies by −0.09 eV at +2. In that cell they and the perfect crystal were last relaxed with four k-points in place of one, which by itself changed their energies by up to 0.01 eV. DD-RSH-CAM wasn't run in that cell, and its energies at those charges are given the same changes. Any other charge takes the change of the nearest one that was repeated.", "As the Fermi level rises through the gap, the defect's charge goes from +2 to +1, then 0. (+2/+1) is shallow: no deeper state of its electron was found, and a hydrogen-like model with a calculated band mass of 0.062 free-electron masses binds it by roughly 0.021 eV. (+1/0) is shallow: no deeper state of its electron was found, and a hydrogen-like model with a calculated band mass of 0.062 free-electron masses binds it by under 0.01 eV. No negative state was found to be stable in the gap.", "Counting from the valence-band top, the study from r²SCAN's energies, in HSE06's gap of 0.7 eV, has (+2/+1) shallow, about 0.021 eV from the conduction-band bottom by a hydrogen-like model; (+1/0) shallow, under 0.01 eV from the conduction-band bottom by a hydrogen-like model.", "At a charge of +2, it has 4 N at 2.02 Å, where In had 4 N at 2.16 Å.", "In DD-RSH-CAM some of the charge is in a band at a charge of +1, so that state is left out.", "The defect's own relaxation in DD-RSH-CAM gained 0.01 eV at +2.", "These further numbers aren't settled. A state at a charge of +1 isn't counted, since some of the charge is in a band. If it is counted, then by DD-RSH-CAM's own states, at +2 and +1, (+2/+1) lies 0.73 eV inside the conduction band. The energy of so spread an electron depends on the cell. At its one k-point, the perfect crystal's lowest empty level lies 1.47 eV above the conduction-band bottom, and the electron gains up to 0.24 eV by exchange with itself.", "A shallow level's depth isn't the hybrid's own, since the model takes the mass and permittivity that the study in r²SCAN used."]}, "run_times": ["HSE06 single point, with a search for lower states, in our DFT code (72 atoms): 283 s on 8 vCPUs (AMD EPYC).", "HSE06 relaxation, with a search for lower states, in our DFT code, 3 runs (72 atoms): 118 to 577 s each on 8 vCPUs (AMD EPYC).", "HSE06 band edges of the host in our DFT code (4 atoms): 7 s on 16 vCPUs (AMD EPYC).", "HSE06 relaxation of the host's own cell in our DFT code (4 atoms): 11 s on 8 vCPUs (AMD EPYC).", "DD-RSH-CAM single point, with a search for lower states, in our DFT code (72 atoms): 389 s on 8 vCPUs (AMD EPYC).", "DD-RSH-CAM relaxation, with a search for lower states, in our DFT code, 3 runs (72 atoms): 257 to 795 s each on 8 vCPUs (AMD EPYC, Intel Xeon).", "DD-RSH-CAM band edges of the host in our DFT code, 2 runs (4 atoms): 10 to 19 s each on 16 vCPUs (AMD EPYC, Intel Xeon).", "DD-RSH-CAM relaxation of the host's own cell in our DFT code (4 atoms): 12 s on 8 vCPUs (AMD EPYC).", "HSE06 single point of a reference in our DFT code, 2 runs (1 to 2 atoms): 24 to 39 s each on 8 vCPUs (AMD EPYC).", "r²SCAN single point, with a search for lower states, in our DFT code, 2 runs (72 atoms): 39 to 63 s each on 8 vCPUs (AMD EPYC, Intel Xeon).", "r²SCAN single point of a reference in our DFT code, 2 runs (1 to 2 atoms): 5 to 6 s each on 8 vCPUs (AMD EPYC)."]}